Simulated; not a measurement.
{"material": "amorphous Ge₂₄Ga₁₂Se₆₄", "family": "selector and phase-change alloys", "design": {"base": "Se", "second": "Ge", "second_percent": 24, "third": "Ga", "third_percent": 12, "fourth": null, "fourth_percent": 0}, "nominal_atomic_percent": {"Ga": 12.0, "Ge": 24.0, "Se": 64.0}, "method": "One cell of this glass, which learned potentials quenched from the melt and DFT then relaxed. One cell's values scatter about the glass's. The melts were cooled under a load, which was chosen to bring six trial glasses near their measured densities. So fast a quench leaves more disorder than a real glass has, and the composition may really crystallise or unmix. VASP then calculated the cells in r²SCAN+rVV10 at one k-point, without spin. A cell counts as relaxed if no force is over 0.15 eV/Å. A learned potential proposes how the ions follow a strain or a field, and directions in which it slides are pinned. That can leave one cell's modulus a fifth too high. The moduli are Voigt's averages, an upper bound. Neighbours are counted within 0.4 Å of the sum of their covalent radii but not across four-membered rings, and their means are over the atoms. The mean bond length averages each kind of bond's median. The formation energy is from the elements' crystals and molecules, whose runs had their own cutoff and k-meshes, with no correction. The electrons' responses are plain r²SCAN's. The spectrum is of independent electrons on a finer mesh, with the empty bands raised by HSE06's shift. Tauc's line is fitted where α is 100,000 to 400,000 per cm. The index is at 1550 nm, from that spectrum alone. The index leaves out the defects' absorption, below the Tauc gap or under 0.25 eV in r²SCAN. A nearly gapless cell's index can be a fifth from the others'.", "check_against_measurements": {"summary": "Against measurements on chalcogenide films and glasses, this method's mean error, and its root-mean-square error in a change, were: density 3% low and 4% (32 cases, and 1 with no value); Young's modulus 14% low and 20% (32 cases); index 7% high and 11% (18 cases); dielectric constant κ 4% high and 24% (8 cases, and 2 with no value); Tauc gap 22% low and 29% (27 cases). Over amorphous materials of all sorts, they were 1% high and 2% for 50 bond lengths, and 1% high and 13% for 53 coordination numbers. Between like materials the Tauc gap did no better than predicting no change. There were too few cases to judge dielectric constant κ. No formation energy or thermal conductivity was compared.", "properties": {"density": {"bar": "met", "least_change_taken_as_resolved": "10%"}, "Young's modulus": {"bar": "missed, with an error in a change of 20%, against a bar of 13% and 44% for predicting no change", "least_change_taken_as_resolved": "22%"}, "refractive index": {"bar": "missed, with an error in a change of 11%, against a bar of 3.5% and 22% for predicting no change", "least_change_taken_as_resolved": "13%"}, "mean bond length": {"bar": "missed, with an error in a change of 2.7% among films, against a bar of 2% and 22% for predicting no change", "least_change_taken_as_resolved": "4%"}, "mean coordination number": {"bar": "missed, with an error in a change of 13% (15% among films), against a bar of 10% and 69% for predicting no change", "least_change_taken_as_resolved": "17%"}}, "failed": {"Tauc gap, between like materials": "an error in a change of 29%, against a bar of 9% and 24% for predicting no change"}}, "atoms_in_the_cell": {"Ga": 12, "Ge": 24, "Se": 64}, "density_g_per_cm3": 4.37, "youngs_modulus_gpa": 23.237, "mean_coordination": 2.82, "mean_bond_length_angstrom": 2.397, "formation_energy_ev_per_atom": -0.322, "static_dielectric_constant": 8.949, "refractive_index": 2.49, "tauc_gap_ev": 1.421, "bulk_modulus_gpa": 17.163, "shear_modulus_gpa": 9.117, "electronic_dielectric_constant": 6.109, "hse06_gap_between_levels_at_gamma_ev": 1.86, "failures": [], "structure_from_the_learned_potential": {"cubic_cell_side_angstrom": 14.175, "positions_angstrom": {"Ga": [[5.156, 4.313, 1.427], [4.928, 9.8, 8.448], [4.978, 7.523, 6.497], [13.887, 12.967, 1.025], [8.126, 1.834, 2.25], [5.621, 0.02, 5.854], [4.601, 3.74, 6.474], [10.523, 8.548, 3.193], [7.773, 9.722, 11.784], [13.126, 12.287, 8.281], [6.869, 1.08, 13.618], [0.468, 12.344, 4.721]], "Ge": [[2.694, 12.026, 13.53], [12.719, 7.165, 8.517], [2.324, 4.421, 8.336], [1.62, 3.937, 1.636], [10.794, 3.221, 4.257], [1.661, 9.891, 6.055], [12.097, 9.345, 13.615], [13.61, 1.804, 13.484], [2.092, 6.9, 8.148], [11.452, 11.745, 2.853], [4.77, 9.228, 12.408], [6.436, 12.451, 3.469], [13.929, 7.181, 1.978], [8.152, 3.867, 13.117], [10.472, 9.993, 9.252], [9.879, 13.55, 8.647], [13.002, 4.087, 10.383], [8.643, 10.988, 0.885], [1.409, 13.524, 11.357], [2.837, 6.952, 0.135], [8.52, 1.404, 10.462], [12.153, 3.861, 6.895], [8.995, 5.469, 2.096], [2.675, 13.233, 7.577]], "Se": [[8.77, 11.443, 8.472], [4.309, 10.553, 0.145], [0.525, 8.307, 9.263], [6.569, 0.446, 11.374], [13.583, 5.761, 6.845], [4.304, 13.023, 4.189], [1.472, 1.472, 12.368], [12.374, 14.012, 13.699], [1.569, 8.595, 1.297], [11.114, 8.556, 7.46], [13.606, 10.807, 6.359], [2.157, 3.502, 6.205], [12.245, 2.491, 8.822], [6.662, 8.041, 13.039], [12.762, 8.05, 3.824], [0.759, 5.428, 3.234], [8.697, 3.766, 10.824], [1.814, 4.916, 13.673], [12.932, 2.596, 5.068], [2.637, 10.837, 8.088], [4.741, 6.651, 1.487], [12.616, 6.966, 0.035], [6.146, 2.268, 5.478], [12.274, 3.545, 12.583], [5.492, 5.668, 5.285], [1.964, 10.68, 3.905], [6.106, 9.601, 6.434], [3.556, 2.82, 2.372], [9.166, 1.934, 14.135], [3.711, 13.187, 11.696], [13.119, 10.669, 1.462], [9.593, 8.549, 10.869], [9.968, 8.98, 0.785], [8.942, 5.921, 13.906], [9.831, 12.896, 1.593], [2.052, 13.287, 1.24], [2.971, 7.774, 12.032], [10.438, 0.038, 10.866], [0.705, 11.45, 12.313], [9.997, 4.452, 6.139], [6.283, 0.346, 1.675], [11.107, 4.448, 2.247], [10.334, 10.587, 4.508], [5.792, 3.401, 13.389], [11.688, 6.068, 10.319], [4.359, 7.468, 8.912], [7.708, 12.981, 5.319], [7.219, 4.013, 2.838], [14.022, 2.341, 1.579], [12.994, 13.53, 3.397], [11.635, 13.683, 7.078], [2.337, 7.644, 5.82], [4.775, 13.95, 8.153], [8.601, 7.194, 3.618], [5.695, 10.65, 10.584], [9.648, 1.2, 3.929], [8.303, 1.066, 8.122], [6.886, 10.391, 2.406], [0.78, 13.908, 9.044], [4.538, 3.962, 8.898], [12.351, 11.118, 10.188], [1.178, 4.294, 10.417], [8.115, 11.779, 12.936], [1.611, 0.015, 5.723]]}}, "structure_relaxed_by_dft": {"cubic_cell_side_angstrom": 14.262, "positions_angstrom": {"Ga": [[5.196, 4.369, 1.316], [4.882, 9.844, 8.555], [4.96, 7.558, 6.574], [13.959, 13.034, 1.048], [8.13, 1.873, 2.186], [5.666, 0.057, 5.906], [4.595, 3.783, 6.498], [10.608, 8.591, 3.162], [7.847, 9.795, 11.928], [13.226, 12.334, 8.343], [6.882, 1.171, 13.657], [0.483, 12.416, 4.778]], "Ge": [[2.703, 12.069, 13.634], [12.793, 7.202, 8.61], [2.305, 4.444, 8.366], [1.636, 3.976, 1.573], [10.802, 3.29, 4.264], [1.692, 9.961, 6.125], [12.227, 9.474, 13.717], [13.725, 1.779, 13.537], [2.069, 6.921, 8.233], [11.542, 11.802, 2.904], [4.833, 9.303, 12.523], [6.526, 12.374, 3.695], [14.014, 7.227, 1.939], [8.247, 3.932, 13.136], [10.58, 10.072, 9.377], [9.972, 13.602, 8.712], [13.079, 4.088, 10.437], [8.719, 11.076, 0.934], [1.415, 13.543, 11.422], [2.838, 7.017, 0.111], [8.574, 1.394, 10.528], [12.18, 3.904, 6.932], [9.039, 5.512, 2.046], [2.694, 13.269, 7.643]], "Se": [[8.85, 11.491, 8.586], [4.356, 10.642, 0.176], [0.509, 8.333, 9.366], [6.611, 0.452, 11.422], [13.624, 5.805, 6.897], [4.407, 13.103, 4.188], [1.503, 1.413, 12.43], [12.462, 14.089, 13.79], [1.578, 8.656, 1.291], [11.198, 8.624, 7.58], [13.709, 10.855, 6.41], [2.122, 3.587, 6.215], [12.288, 2.524, 8.851], [6.716, 8.105, 13.174], [12.847, 8.083, 3.796], [0.756, 5.457, 3.183], [8.799, 3.762, 10.841], [1.788, 4.999, 13.707], [12.929, 2.631, 5.093], [2.595, 10.892, 8.234], [4.74, 6.703, 1.465], [12.687, 7.059, 14.261], [6.142, 2.305, 5.482], [12.379, 3.522, 12.642], [5.517, 5.717, 5.346], [1.994, 10.746, 3.967], [5.998, 9.682, 6.494], [3.6, 2.84, 2.219], [9.217, 1.986, 14.158], [3.715, 13.175, 11.743], [13.238, 10.721, 1.54], [9.722, 8.661, 11.045], [10.054, 9.073, 0.76], [9.072, 5.976, 13.937], [9.911, 12.982, 1.67], [2.047, 13.352, 1.243], [3.011, 7.871, 12.115], [10.498, 0.015, 10.931], [0.697, 11.488, 12.432], [10.019, 4.506, 6.173], [6.344, 0.37, 1.575], [11.151, 4.5, 2.251], [10.408, 10.599, 4.527], [5.869, 3.529, 13.347], [11.742, 6.058, 10.376], [4.347, 7.494, 8.988], [7.785, 13.073, 5.465], [7.231, 4.078, 2.777], [14.145, 2.346, 1.533], [13.079, 13.603, 3.451], [11.712, 13.702, 7.122], [2.271, 7.689, 5.904], [4.803, 13.992, 8.201], [8.676, 7.23, 3.584], [5.76, 10.687, 10.682], [9.669, 1.274, 3.88], [8.39, 1.037, 8.173], [6.978, 10.418, 2.483], [0.788, 13.974, 9.11], [4.514, 3.947, 8.935], [12.454, 11.222, 10.285], [1.178, 4.243, 10.452], [8.128, 11.875, 13.084], [1.664, 14.257, 5.78]]}}, "run_times": ["melt and quench on a learned NEP in LAMMPS, and an anneal on PET-MAD-S 1.6, 6 runs (100 atoms): 1,267 to 1,441 s each on 4 vCPUs (AMD EPYC).", "r²SCAN+rVV10 relaxation in VASP, 6 runs (100 atoms): 276 to 943 s each on 16 vCPUs (AMD EPYC, Intel Xeon).", "r²SCAN response to a field in VASP, 4 runs (100 atoms): 1,833 to 2,542 s each on 16 vCPUs (AMD EPYC, Intel Xeon).", "r²SCAN+rVV10 force constants in VASP, 4 runs (100 atoms): 445 to 657 s each on 16 vCPUs (AMD EPYC, Intel Xeon).", "r²SCAN+rVV10 elastic constants in VASP, 6 runs (100 atoms): 796 to 1,487 s each on 16 vCPUs (AMD EPYC).", "HSE06 levels in VASP, 4 runs (100 atoms): 163 to 478 s each on 16 vCPUs (AMD EPYC, Intel Xeon).", "r²SCAN optical spectrum in VASP, 4 runs (100 atoms): 472 to 898 s each on 16 vCPUs (AMD EPYC)."]}